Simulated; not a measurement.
{"formula": "GdC2", "space_group": "I4/mmm", "property": "relaxed structure and ground state", "method": {"name": "PBE", "program": "dft", "in_general": "The crystal is relaxed with density functional theory in a plane-wave PAW code, using PBE, a GGA functional, with spin. DFT starts from a learned potential's guess (PET-MAD or PET-OMat) where that lies near the starting structure, and from the starting structure too where the guess goes far. A few collinear magnetic orders are tried wherever a moment survives, and the relaxation keeps the starting symmetry unless such an order lowers it. All this is at 0 K, for perfectly ordered crystals, without zero-point energy, spin–orbit coupling, a Hubbard U or long-range dispersion forces."}, "values": {"volume_Å3_per_atom": 14.58, "density_g_per_cm3": 6.88, "formation_energy_eV_per_atom": -0.187, "band_gap_eV": 0.0, "magnetic_order": "antiferromagnetic", "net_spin_moment_μB_per_formula_unit": 0.0, "largest_atomic_spin_moment_μB": 6.82}, "structure": {"cell": {"a": 3.735, "c": 6.269}, "sites": [["Gd", "2a", 0, 0, 0], ["C", "4e", 0, 0, 0.3964]], "relaxed_in": "PBE", "starting_structure": "a calculated one from the Materials Project", "before_relaxation": {"space_group": "I4/mmm", "cell": {"a": 3.723, "c": 6.265}, "sites": [["Gd", "2a", 0, 0, 0], ["C", "4e", 0, 0, 0.3968]]}}, "notes_on_the_results": {"notes": ["Relaxed GdC₂: space group I4/mmm, 3 atoms in the primitive cell, 14.58 Å³ per atom, 6.88 g/cm³", "Neighbours: Gd has 10 C (2 at 2.49 and 8 at 2.72 Å) and 4 Gd at 3.74 Å. C has 1 C at 1.30 Å and 5 Gd (1 at 2.49 and 4 at 2.72 Å).", "Formation energy: −0.187 eV per atom, from hcp Gd (space group P6_3/mmc, antiferromagnetic in PBE, unlike the real metal) and graphite (space group P6_3/mmc).", "Magnetism: antiferromagnetic, with no net moment. Spins are parallel out to 3.74 Å, and opposed in all of the Gd–Gd pairs at 4.10 Å and in none at 5.28 Å. The spins form alternating (001) layers, 3.1 Å apart. The moments within atomic spheres, whose radii are about 0.4 of each atom's shortest bond and so grow with it, are Gd ±6.82 μB.", "This is the lowest state found from seven collinear starts. On the structure relaxed from parallel spins, rougher runs with fewer k-points give the states these energies in meV per Gd, by the share of Gd–Gd pairs that are opposed: this order (none at 3.74 Å, all at 4.10 Å and none at 6.27 Å), −12.6; half at 3.74 Å, half at 4.10 Å and all at 6.27 Å, −8.5; half at 3.74 Å, half at 4.10 Å and none at 6.27 Å, −1.1; none at 3.74 Å, half at 4.10 Å and all at 6.27 Å, −1.0; parallel, 0; all at 3.74 Å, half at 4.10 Å and none at 6.27 Å, +4.2. With the full k-points, and relaxed only where that promised a gain, this state lies 15.6 meV per Gd below parallel spins. Relaxing this order promised next to no gain, so its structure is the one to which the parallel start relaxed. The list leaves out further states, from +5.3 up.", "Band gap (PBE): none, so it is a metal. The density of states at the Fermi level, averaged over about 0.1 eV, is 0.34 per eV per atom."]}, "run_times": {"this_calculation": ["PBE single point, 11 runs (spin-polarised): from 3 s (3 atoms, 200 k-points) to 9 s (6 atoms, 2,400 k-points) on 4 vCPUs (AMD EPYC), summing to 57 s.", "PBE relaxation (3 atoms, 800 k-points, spin-polarised, 6 steps): 6 s on 4 vCPUs (AMD EPYC).", "PBE relaxation (3 atoms, 4,800 k-points, spin-polarised, 6 steps): 8 s on 16 vCPUs (AMD EPYC).", "PBE single point with band energies (6 atoms, 2,400 k-points, bands at 233 k-points, spin-polarised): 7 s on 16 vCPUs (AMD EPYC).", "Together these used 8.2 vCPU-minutes."]}}